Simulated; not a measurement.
{"material": "bilayer Sb₂Se₂S", "family": "van der Waals bilayers", "design": {"layer": "Sb2Se2S"}, "joint": "bilayer Sb₂Se₂S", "method": "Two layers in vacuum, at 0 K, with their atoms and lattice relaxed in r²SCAN+rVV10 (PAW, 500 eV, and 700 eV for the lattice). They are also pressed up to 1.2 Å closer and relaxed again, and the lower minimum is kept. Stiffnesses are those between the layers' centres of mass, with each plane of atoms free to move as a whole, and that for shear is the mean of two directions. The parted layers keep the joint's lattice. Where a crystal has two unlike gaps that alternate, only one is calculated. Band gaps are found on a k-mesh, where any spin–orbit shift is r²SCAN's, and any shift to HSE06 is interpolated from a mesh that may be coarser. Energies and forces have no spin–orbit coupling or dipole correction. No other stacking, magnetic order or charge-density wave is sought.", "check_against_measurements": {"summary": "Against the shear modes of few-layer graphene, hBN and 18 stacks of chalcogenides, measured by Raman scattering or pump and probe, the mean shear stiffness was 38% off in a change between two of them, and it met the check's bar only without Bi₂Te₃ (Zhao et al., 2014), which had been set aside beforehand. It was too low in every case, and by 26 to 62% in the tellurides, among them MnBi₂Te₄ (Bartram et al., 2022), the only magnet or ternary, and one crystal's softer direction was threefold off (Froehlicher et al., 2017). Against breathing modes the normal stiffness was too low in 17 of 20 crystals, and most of its error is from Bi₂Te₃ and MnBi₂Te₄, whose measurements others contradict. The gap was 0.15 Å wider on average than 26 bulk crystals' (Crystallography Open Database), or 0.08 Å without the four whose outermost atoms are pnictogens. The work of separation missed its bar, and at 0.19 J/m² off in a change did no better than predicting none.", "properties": {"shear stiffness": {"bar": "met", "least_change_taken_as_resolved": "40%"}, "normal stiffness": {"bar": "missed, with an error in a change of 76% on all 20 crystals, against a bar of 28%, and 104% for predicting no change", "least_change_taken_as_resolved": "80%"}, "gap between the layers": {"bar": "missed, with an error in a change of 0.33 Å, against a bar of 0.15, and 0.64 for predicting no change", "least_change_taken_as_resolved": "0.35 Å"}}, "failed": {"work of separation": "an error in a change of 0.19 J/m², against a bar of 0.10 and 0.19 for predicting no change"}}, "start": "The layers began as they lie in a library's structure of the crystal, which a learned potential had relaxed. The library doesn't list that structure as measured. Their gap began at 3.09 Å. Once relaxed, they were pressed 1.2 Å closer and relaxed again, which led to the same energy, within 0.002 J/m².", "spins": "The calculation has no spin polarisation.", "k_mesh": [16, 16], "values": {"normal_stiffness_GPa_per_nm": 41.0, "breathing_mode_per_cm": 20.9, "breathing_mode_share_of_rigid_motion": 0.99, "shear_stiffness_GPa_per_nm": 15.7, "shear_modes_per_cm": [12.9, 12.9], "gap_between_outermost_nuclei_angstrom": 2.816, "nearest_atoms": "S–Se", "nearest_distance_angstrom": 3.63, "work_of_separation_J_per_m2": 0.295, "rigid_pull_angstrom_and_J_per_m2": [[-0.3595, 0.0391], [-0.1795, 0.0084], [0.0005, 0.0], [0.1805, 0.0063], [0.3605, 0.0218], [0.5405, 0.0423], [0.7205, 0.0651], [0.9005, 0.088], [1.0805, 0.1101]], "one_layer_as_it_lies_in_the_joint": {"method": "HSE06 plus r²SCAN's spin–orbit shift", "band_gap_eV": 1.01}, "bilayer": {"method": "HSE06 plus r²SCAN's spin–orbit shift", "band_gap_eV": 0.56}}, "structure_before_relaxing": {"lattice_angstrom": [[4.034, 0.0, 0.0], [-2.017, 3.4935, 0.0], [0.0, 0.0, 32.4]], "symbols": ["Sb", "Se", "Se", "Sb", "S", "Sb", "Se", "Se", "Sb", "S"], "positions_angstrom": [[0.0, 0.0, 9.485], [2.017, 1.165, 7.923], [0.0, 2.329, 11.383], [2.017, 1.165, 13.276], [0.0, 0.0, 14.653], [2.017, 1.165, 19.31], [0.0, 2.329, 17.747], [0.0, 0.0, 21.208], [0.0, 2.329, 23.101], [2.017, 1.165, 24.477]], "layer": [0, 0, 0, 0, 0, 1, 1, 1, 1, 1]}, "structure": {"lattice_angstrom": [[3.9766, 0.0, 0.0], [-1.9883, 3.4438, 0.0], [0.0, 0.0, 32.4]], "symbols": ["Sb", "Se", "Se", "Sb", "S", "Sb", "Se", "Se", "Sb", "S"], "positions_angstrom": [[0.0, 0.0, 9.6], [1.988, 1.148, 8.032], [0.0, 2.296, 11.507], [1.988, 1.148, 13.414], [0.0, 0.0, 14.793], [1.988, 1.148, 19.182], [0.0, 2.296, 17.609], [0.0, 0.0, 21.088], [0.0, 2.296, 22.997], [1.988, 1.148, 24.367]], "layer": [0, 0, 0, 0, 0, 1, 1, 1, 1, 1]}, "run_times": ["r²SCAN+rVV10 relaxation of the lattice in the DFT code, 2 runs (10 atoms): 54 to 113 s each on 16 vCPUs (AMD EPYC).", "r²SCAN+rVV10 relaxation (10 atoms): 14 s on 16 vCPUs (AMD EPYC).", "r²SCAN+rVV10 relaxation, 2 runs (5 atoms): 70 s each on 4 vCPUs (AMD EPYC).", "r²SCAN+rVV10 single points, 6 runs (10 atoms): 60 to 387 s each on 16 vCPUs (AMD EPYC).", "r²SCAN+rVV10 band edges, 4 runs (5 to 10 atoms): 5 to 12 s each on 16 vCPUs (AMD EPYC).", "r²SCAN spin–orbit band edges, 2 runs (5 to 10 atoms): 20 to 71 s each on 16 vCPUs (AMD EPYC).", "HSE06 band edges, 2 runs (5 to 10 atoms): 20 to 84 s each on 16 vCPUs (AMD EPYC, Intel Xeon)."]}